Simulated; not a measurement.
{"formula": "CePd2Ga", "space_group": "Pnma", "property": "Bader charges", "method": {"name": "r²SCAN, with Bader's analysis of the density", "program": "our DFT code", "known_error": "In our tests on over 100 crystals, our DFT code's and VASP's mean charges of an element differed by 0.01 e in the median, and by about 0.3 e at most, in perchlorates, where our DFT code's match a calculation with all the electrons."}, "notes": ["A Bader charge is not an oxidation state: in a salt it's usually smaller, and in an alloy it also counts how the atoms share the space.", "Our own script averages the atoms' charges, and gives any maximum of the density on a bond between two like atoms of a non-metal or metalloid to those atoms.", "Electrons between the atoms, as in an electride, count as an atom's unless the density has a maximum there.", "The remaining notes are on the crystal's structure and ground state.", "r²SCAN leaves the 4f electron of trivalent Ce at the Fermi level, which can make an insulator a metal. A partly filled 4f shell has several states in r²SCAN, and a calculation can end in one that is up to 0.1 eV per atom above the lowest.", "r²SCAN can give a metal moments that are too large, or that the real one lacks, and can choose the wrong order."], "caution": "The crystal's structure or ground state is in some doubt; see the notes after the results.", "structure": {"cell": {"a": 7.617, "b": 7.017, "c": 5.791}, "sites": [["Ce", "4c", 0.0365, 0.25, 0.1541], ["Pd", "8d", 0.1769, 0.052, 0.5863], ["Ga", "4c", 0.3802, 0.25, 0.8442]], "relaxed_in": "r²SCAN", "starting_structure": "a calculated one from the Materials Project"}, "values": {"mean_charges_e": {"Ce": 1.51, "Pd": -0.82, "Ga": 0.13}, "mean_basin_volumes_Å3": {"Ce": 20.5, "Pd": 20.9, "Ga": 15.0}}, "ground_state": {"method": "r²SCAN", "program": "our DFT code", "energy_above_hull_meV_per_atom": 0, "magnetic_order": "antiferromagnetic", "kind_of_order_is_decided_in_this_method": false}, "notes_on_the_results": {"notes": ["The remaining notes are on the crystal's structure and ground state.", "Learned potentials relaxed some other structures of this formula and put them higher, and DFT didn't calculate them, so one may still be lower.", "The magnetic order is undecided, since the lowest states are too close to rank with confidence.", "In its magnetic order, a distortion shifts atoms by up to 0.01 Å, which is averaged out in the structure that is given."]}, "run_times": {"this_property": ["Our DFT code, r²SCAN single point with Bader charges, with its SCF unconverged (32 atoms, 192 k-points, spin-polarised): 43 min on 16 vCPUs (AMD EPYC).", "Our DFT code, r²SCAN single point with Bader charges (32 atoms, 192 k-points, spin-polarised): 2.2 h on 32 vCPUs (Intel Xeon).", "Together these used 81 vCPU-hours."]}}